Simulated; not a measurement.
{"material": "amorphous Si₆₅B₂₉Y₆ oxynitride with 38% N", "family": "silicate glasses and oxynitrides", "design": {"base": "Si", "second": "B", "second_percent": 29, "third": "Y", "third_percent": 6, "fourth": null, "fourth_percent": 0, "nitrogen": 38}, "nominal_atomic_percent": {"B": 11.45, "N": 23.0, "O": 37.53, "Si": 25.66, "Y": 2.37}, "method": "One cell of this glass, which learned potentials quenched from the melt and DFT then relaxed. One cell's values scatter about the glass's. Springs kept the hot anions from pairing. So fast a quench leaves more disorder than a real glass has, and the composition may really crystallise or unmix. VASP then calculated the cells in r²SCAN+rVV10 at one k-point, without spin. A cell counts as relaxed if no force is over 0.15 eV/Å. A learned potential proposes how the ions follow a strain or a field, and directions in which it slides are pinned. That can leave one cell's modulus a fifth too high. The moduli are Voigt's averages, an upper bound. Neighbours are counted within 1.32 times the cation's usual distance to its three nearest anions, and their means are over the cations. The mean bond length averages each kind of bond's median. The formation energy is from the elements' crystals and molecules, whose runs had their own cutoff and k-meshes, with no correction. The electrons' responses are plain r²SCAN's. The spectrum is of independent electrons on a finer mesh, with the empty bands raised by HSE06's shift. Tauc's line is fitted where α is 30,000 to 200,000 per cm, and no gap is given where it ends well below the cells' lowest transitions. The index is at 633 nm, from ε∞ in a finite field, with that spectrum's dispersion.", "check_against_measurements": {"summary": "Against measurements on dense films and bulk glasses of oxides and oxynitrides, this method's mean error, and its root-mean-square error in a change, were: density 1% low and 5% (45 cases); Young's modulus 18% low and 21% (29 cases); index 1% high and 3% (34 cases); dielectric constant κ 3% low and 37% (76 cases); Tauc gap 13% low and 23% (31 cases, and 1 with no value). Over amorphous materials of all sorts, they were 1% high and 2% for 50 bond lengths, and 1% high and 13% for 53 coordination numbers. No formation energy or thermal conductivity was compared.", "properties": {"density": {"bar": "met", "least_change_taken_as_resolved": "12%"}, "Young's modulus": {"bar": "missed, with an error in a change of 21% (23% among films), against a bar of 11% and 64% for predicting no change", "least_change_taken_as_resolved": "26%"}, "refractive index": {"bar": "missed, with an error in a change of 4.1% among films, against a bar of 3.5% and 19% for predicting no change", "least_change_taken_as_resolved": "7%"}, "dielectric constant κ": {"bar": "missed, with an error in a change of 37% (45% among films), against a bar of 15% and 90% for predicting no change", "least_change_taken_as_resolved": "57%"}, "Tauc gap": {"bar": "missed, with an error in a change of 23%, against a bar of 9% and 39% for predicting no change", "least_change_taken_as_resolved": "26%"}, "mean bond length": {"bar": "missed, with an error in a change of 2.7% among films, against a bar of 2% and 22% for predicting no change", "least_change_taken_as_resolved": "4%"}, "mean coordination number": {"bar": "missed, with an error in a change of 13% (15% among films), against a bar of 10% and 69% for predicting no change", "least_change_taken_as_resolved": "17%"}}}, "caution": "Some of these results are doubtful; see the notes after them.", "atoms_in_the_cell": {"B": 11, "N": 23, "O": 37, "Si": 26, "Y": 2}, "density_g_per_cm3": 2.627, "youngs_modulus_gpa": 85.747, "mean_coordination": 3.769, "mean_bond_length_angstrom": 1.682, "formation_energy_ev_per_atom": -2.091, "bulk_modulus_gpa": 55.132, "shear_modulus_gpa": 34.554, "failures": [], "structure_from_the_learned_potential": {"cubic_cell_side_angstrom": 10.731, "positions_angstrom": {"B": [[10.343, 4.397, 3.455], [4.427, 6.537, 2.259], [0.291, 7.314, 6.263], [6.771, 10.336, 0.073], [10.476, 3.069, 7.865], [2.838, 5.012, 1.261], [8.848, 2.025, 6.418], [2.46, 2.63, 1.16], [2.629, 2.409, 4.972], [10.259, 5.578, 1.302], [4.177, 2.274, 8.142]], "N": [[7.273, 0.732, 0.851], [9.713, 3.469, 4.102], [8.46, 6.86, 9.44], [9.933, 10.174, 8.341], [3.345, 3.401, 8.449], [9.905, 6.747, 7.036], [0.548, 4.246, 8.031], [8.141, 1.13, 3.559], [5.331, 9.769, 0.286], [7.727, 8.674, 7.47], [2.924, 5.285, 10.594], [2.252, 3.054, 5.991], [1.449, 6.43, 6.517], [0.092, 5.377, 2.633], [0.71, 6.77, 9.354], [9.7, 0.956, 5.97], [6.664, 9.522, 2.777], [3.309, 6.308, 8.398], [9.988, 7.044, 1.154], [1.658, 10.401, 7.055], [0.61, 1.94, 7.962], [7.139, 5.919, 7.189], [7.649, 9.476, 10.042]], "O": [[3.057, 1.758, 3.93], [4.708, 3.6, 3.461], [3.214, 5.963, 2.188], [6.853, 7.604, 1.039], [2.088, 10.004, 4.312], [7.355, 0.531, 8.235], [7.472, 2.105, 6.158], [5.449, 4.611, 9.489], [8.271, 2.634, 9.863], [5.607, 5.796, 2.378], [5.685, 7.652, 9.478], [2.34, 3.857, 1.756], [4.43, 6.082, 6.074], [4.55, 7.893, 2.272], [7.252, 3.689, 2.897], [1.773, 10.638, 9.816], [5.525, 1.161, 3.019], [3.82, 9.417, 8.588], [0.454, 8.513, 5.66], [3.154, 7.999, 10.538], [1.311, 10.514, 1.68], [9.202, 3.033, 7.318], [10.058, 4.969, 0.116], [3.152, 8.324, 6.152], [9.139, 2.621, 1.585], [6.483, 5.434, 4.637], [8.184, 9.567, 4.977], [6.017, 10.532, 6.184], [3.642, 1.973, 1.425], [9.432, 7.309, 3.843], [10.312, 10.285, 3.62], [1.457, 2.105, 0.456], [5.51, 2.311, 7.664], [10.035, 0.714, 0.138], [6.294, 7.858, 5.383], [1.051, 8.169, 2.864], [3.638, 1.058, 8.183]], "Si": [[8.35, 9.947, 8.531], [1.846, 3.143, 7.605], [5.994, 4.541, 3.363], [0.906, 0.577, 0.297], [0.062, 0.406, 7.345], [4.49, 8.717, 9.873], [6.046, 6.273, 5.997], [9.129, 0.128, 4.555], [2.643, 10.544, 8.448], [5.727, 8.803, 1.621], [3.899, 4.847, 9.211], [10.567, 7.141, 2.757], [8.698, 1.677, 0.337], [7.186, 7.834, 10.158], [6.499, 1.115, 7.027], [8.586, 2.726, 3.094], [6.918, 0.44, 2.553], [1.905, 9.312, 5.781], [7.004, 9.207, 6.052], [9.972, 6.588, 10.247], [0.475, 5.898, 7.825], [8.322, 7.051, 7.654], [2.399, 6.732, 9.811], [4.288, 2.127, 2.906], [3.109, 6.794, 6.764], [1.025, 9.785, 3.092]], "Y": [[7.21, 3.938, 8.568], [7.455, 7.533, 3.393]]}}, "structure_relaxed_by_dft": {"cubic_cell_side_angstrom": 10.706, "positions_angstrom": {"B": [[10.357, 4.379, 3.46], [4.394, 6.518, 2.266], [0.285, 7.288, 6.231], [6.766, 10.325, 0.07], [10.439, 3.067, 7.876], [2.804, 5.009, 1.288], [8.836, 2.041, 6.384], [2.444, 2.617, 1.165], [2.609, 2.408, 5.001], [10.227, 5.536, 1.297], [4.175, 2.286, 8.11]], "N": [[7.277, 0.732, 0.858], [9.711, 3.465, 4.11], [8.43, 6.845, 9.413], [9.929, 10.111, 8.298], [3.338, 3.393, 8.447], [9.879, 6.729, 7.019], [0.541, 4.242, 8.057], [8.132, 1.138, 3.556], [5.314, 9.757, 0.294], [7.693, 8.652, 7.444], [2.922, 5.296, 10.599], [2.226, 3.086, 6.002], [1.446, 6.401, 6.495], [0.117, 5.358, 2.622], [0.704, 6.781, 9.339], [9.685, 0.963, 5.949], [6.647, 9.51, 2.79], [3.29, 6.291, 8.388], [9.913, 7.009, 1.167], [1.666, 10.384, 7.002], [0.594, 1.931, 7.961], [7.118, 5.897, 7.161], [7.629, 9.456, 10.01]], "O": [[3.039, 1.749, 3.961], [4.7, 3.584, 3.489], [3.172, 5.958, 2.224], [6.827, 7.597, 1.051], [2.109, 9.957, 4.265], [7.366, 0.541, 8.2], [7.456, 2.113, 6.117], [5.437, 4.591, 9.495], [8.269, 2.649, 9.851], [5.562, 5.747, 2.325], [5.658, 7.632, 9.457], [2.321, 3.841, 1.769], [4.418, 6.035, 6.059], [4.546, 7.871, 2.314], [7.254, 3.695, 2.865], [1.789, 10.618, 9.762], [5.509, 1.155, 3.038], [3.826, 9.391, 8.55], [0.463, 8.488, 5.625], [3.137, 8.003, 10.53], [1.319, 10.479, 1.646], [9.176, 3.044, 7.295], [10.042, 4.95, 0.09], [3.155, 8.288, 6.118], [9.17, 2.612, 1.596], [6.463, 5.442, 4.595], [8.165, 9.54, 4.958], [5.992, 10.517, 6.166], [3.631, 1.965, 1.446], [9.408, 7.268, 3.867], [10.298, 10.257, 3.6], [1.454, 2.098, 0.437], [5.513, 2.326, 7.642], [10.01, 0.695, 0.113], [6.261, 7.841, 5.363], [1.042, 8.134, 2.823], [3.638, 1.065, 8.11]], "Si": [[8.342, 9.912, 8.505], [1.828, 3.134, 7.623], [5.983, 4.527, 3.333], [0.909, 0.568, 0.264], [0.065, 0.397, 7.32], [4.475, 8.71, 9.859], [6.026, 6.259, 5.971], [9.115, 0.127, 4.541], [2.654, 10.521, 8.39], [5.692, 8.806, 1.64], [3.884, 4.84, 9.217], [10.528, 7.105, 2.756], [8.696, 1.681, 0.345], [7.157, 7.814, 10.14], [6.493, 1.127, 7.001], [8.59, 2.732, 3.097], [6.905, 0.447, 2.559], [1.913, 9.283, 5.743], [6.975, 9.19, 6.027], [9.939, 6.584, 10.228], [0.482, 5.89, 7.813], [8.295, 7.035, 7.625], [2.39, 6.733, 9.799], [4.266, 2.112, 2.931], [3.104, 6.761, 6.746], [1.03, 9.752, 3.057]], "Y": [[7.199, 3.947, 8.559], [7.436, 7.507, 3.368]]}}, "notes_on_the_results": {"known_limit": "Over the 6 cells of amorphous Si₆₅B₂₉Y₆ oxynitride with 38% N, 6 of the 69 B atoms have only two neighbours. The learned potential's fast quench often leaves such atoms, so boron's coordination here, and the properties that depend on it, needn't be a real glass's."}, "run_times": ["melt and quench on the learned potential PET-MAD-S 1.6 (with VASP's single points, to correct its pressure), 6 runs (99 to 104 atoms): 7,289 to 7,922 s each on 4 vCPUs (AMD EPYC).", "r²SCAN+rVV10 relaxation in VASP, 6 runs (99 to 104 atoms): 202 to 665 s each on 16 vCPUs (AMD EPYC, Intel Xeon).", "r²SCAN response to a field in VASP, 4 runs (99 to 101 atoms): 1,234 to 2,147 s each on 16 vCPUs (AMD EPYC).", "r²SCAN+rVV10 force constants in VASP, 4 runs (99 to 101 atoms): 417 to 691 s each on 16 vCPUs (AMD EPYC, Intel Xeon).", "r²SCAN+rVV10 elastic constants in VASP, 6 runs (99 to 104 atoms): 580 to 1,120 s each on 16 vCPUs (AMD EPYC, Intel Xeon).", "HSE06 levels in VASP, 4 runs (99 to 101 atoms): 106 to 188 s each on 16 vCPUs (AMD EPYC, Intel Xeon).", "r²SCAN optical spectrum in VASP, 4 runs (99 to 101 atoms): 349 to 516 s each on 16 vCPUs (AMD EPYC, Intel Xeon)."]}